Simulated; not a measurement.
{"formula": "CuS", "space_group": "P6_3/mmc", "property": "the optical frequencies, with the atoms that move in each", "method": {"name": "lattice dynamics at Γ, starting from the crystal as relaxed in vdW-DF-cx", "program": "VASP 6.6.1", "run_in": "vdW-DF-cx", "as_run": ["VASP calculated the vibrations at Γ from displacements in vdW-DF-cx, for the relaxed crystal."], "in_general": "The harmonic frequencies at the zone centre of the primitive cell are calculated in the ground state's own method and magnetic order, for a metal or an insulator. They leave out the longitudinal shift, anharmonicity and the rest of the zone, so they can't show that a crystal is stable. Against 15 or more crystals' measurements, r²SCAN's and HSE06's highest frequency was typically 2 or 3% off, more if soft. Our DFT code gives the force constants, or VASP the forces on displaced atoms, from which our own scripts take them. The scripts impose the crystal's symmetry and the acoustic sum rule, and find the modes."}, "notes": ["VASP calculated the vibrations at Γ from displacements in vdW-DF-cx, for the relaxed crystal."], "caution": "Some of these results are doubtful; see the notes after them.", "values": {"lowest_optical_vibration_at_Γ_in_cm⁻¹": -35, "highest_vibration_at_Γ_without_the_longitudinal_shift_in_cm⁻¹": 438}, "structure": {"cell": {"a": 3.763, "c": 16.264}, "sites": [["Cu", "2c", "1/3", "2/3", 0.25], ["Cu", "4f", "1/3", "2/3", 0.607], ["S", "2d", "1/3", "2/3", 0.75], ["S", "4e", 0, 0, 0.065]], "relaxed_in": "vdW-DF-cx", "starting_structure": "a measured one from the Crystallography Open Database"}, "notes_on_the_results": {"notes": ["Optical vibrations at Γ in cm⁻¹, each with the element that has the largest share of its kinetic energy: 35i (91% Cu), 30i (98% Cu), 28i (×2, 68% Cu), 26i (×2, 69% Cu), 23 (×2, 68% Cu), 61 (×2, 76% Cu), 61 (×2, 76% Cu), 103 (86% Cu), 117 (75% Cu), 150 (100% Cu), 198 (65% S), 210 (75% S), 250 (×2, 68% S), 250 (×2, 68% S), 269 (×2, 76% S), 270 (×2, 77% S), 273 (84% S), 283 (93% S), 364 (×2, 67% S), 365 (×2, 67% S), 435 (100% S), 438 (100% S).", "The lowest frequency is too near zero to tell whether the crystal would distort, since for such a vibration a real one under 37 cm⁻¹ can't be told from an imaginary one.", "By site, the lowest vibration's kinetic energy is 77% Cu1 and 15% Cu2.", "With an imaginary vibration, no element's frequency in step with its copies is given, nor the root mean square of all."], "on_the_method": {"caveats": ["The lowest frequency is too near zero to tell whether the crystal would distort, since for such a vibration a real one under 37 cm⁻¹ can't be told from an imaginary one."]}}, "run_times": {"this_calculation": ["VASP, vdW-DF-cx forces in one displaced cell for Γ phonons, 12 runs (12 atoms, 507 k-points): 2.6 to 11 min each on 16 vCPUs, summing to 72 min."]}}